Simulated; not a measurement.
{"formula": "Sr3Lu4O9", "space_group": "R32", "property": "electronic permittivity and Born charges", "method": {"name": "HSE06 perturbation theory, with the ions held, on the structure from r²SCAN", "program": "dft", "known_error": "In our tests of HSE06 on 19 crystals without moments, the electronic permittivity was typically 2% from the measured one, and at worst 35% too low."}, "notes": ["The indices and the reflectance, at normal incidence, hold well below the gap and above the vibrations, and the polarisability is by Clausius and Mossotti's relation. A single permittivity is a mean over directions, and the single index and the reflectance follow from the mean electronic permittivity. The principal indices are listed lowest first, and the birefringence is their spread.", "Tensors have x along a and y in the plane of a and b, and a Born tensor is that of the atom at its site's listed position, with a row for each direction of the field. An element's sites are numbered in the structure's order.", "The remaining notes are on the crystal's structure and ground state.", "The gap in r²SCAN is typically 20 to 30% too narrow, by our tests."], "caution": "Some of these results are doubtful; see the notes after them.", "structure": {"cell": {"a": 5.865, "c": 24.673}, "sites": [["Sr", "3a", 0, 0, 0], ["Sr", "6c", 0, 0, 0.4133], ["Lu", "6c", 0, 0, 0.1558], ["Lu", "6c", 0, 0, 0.2816], ["O", "9d", 0.5832, 0, 0], ["O", "18f", 0.0135, 0.4187, 0.4435]], "relaxed_in": "r²SCAN", "starting_structure": "a calculated one from the Open Quantum Materials Database"}, "values": {"electronic_permittivity": 3.52, "refractive_index": 1.88, "principal_refractive_indices": [1.866, 1.866, 1.895], "birefringence": 0.029, "reflectance_below_the_gap": 0.093, "electronic_polarisability_Å3_per_formula_unit": 26.7, "electronic_permittivity_tensor": [[3.48, 0, 0], [0, 3.48, 0], [0, 0, 3.59]], "born_charges_e": [{"site": "Sr1", "mean": 2.57, "tensor": [[2.71, 0, 0], [0, 2.71, 0], [0, 0, 2.29]]}, {"site": "Sr2", "mean": 2.45, "tensor": [[2.56, -0.02, 0], [0.02, 2.56, 0], [0, 0, 2.21]]}, {"site": "Lu1", "mean": 3.27, "tensor": [[3.11, -0.05, 0], [0.05, 3.11, 0], [0, 0, 3.58]]}, {"site": "Lu2", "mean": 3.75, "tensor": [[3.53, -0.14, 0], [0.14, 3.53, 0], [0, 0, 4.18]]}, {"site": "O1", "mean": -2.46, "tensor": [[-2.03, 0, 0], [0, -2.87, -0.54], [0, -0.66, -2.48]]}, {"site": "O2", "mean": -2.35, "tensor": [[-2.52, -0.5, 0.52], [-0.49, -2.07, 0.12], [0.53, 0.04, -2.47]]}]}, "ground_state": {"method": "r²SCAN", "program": "dft", "energy_above_hull_meV_per_atom": 68, "magnetic_order": "none"}, "notes_on_the_results": {"notes": ["The structure's stability wasn't tested in HSE06. In r²SCAN a vibration at Γ is imaginary, at 47i cm⁻¹.", "The remaining notes are on the crystal's structure and ground state.", "Another structure of this formula, one built by analogy with a form of Ba₃Lu₄O₉, in space group R3, lies 15 meV per atom below the crystal."]}, "run_times": {"this_property": ["HSE06 single point (16 atoms, 16 k-points): 18 s on 16 vCPUs (AMD EPYC).", "HSE06 DFPT permittivity and Born charges with their ground state (16 atoms, 16 k-points): 4.8 min on 16 vCPUs (AMD EPYC).", "Together these used 81 vCPU-minutes."]}}